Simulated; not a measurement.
{"reaction": "GeH2Br2 → GeH2Br + Br", "what": "Loss of Br from dibromogermane as a radical, in the gas", "about": "Each species is calculated as one uncharged molecule in vacuum, in its lowest form found, whatever its form in a real solid, liquid or vapour. Molecules are chosen to fill series, and some have never been made.", "series": ["Loss of Br from MH2Br2 as a radical, in the gas", "Loss of X from GeH2X2 as a radical, in the gas", "Loss of Br from GeBrₙH₄₋ₙ as a radical, in the gas"], "method": {"program": "The DFT code, in Gaussian basis sets, with all electrons and scalar relativity (X2C).", "structures": "Shapes, conformers and spins were searched with the learned potential OrbMol-v2. The lowest few of each spin were then relaxed in PBE0-D3(BJ), which also gave the harmonic vibrations. That used x2c-TZVPPall on C and H, and the energies' basis on other atoms.", "energies": "Single points on those structures, each with a search for lower electronic states, in x2c-TZVPPall (quadruple zeta from K on) with added diffuse functions, and with no counterpoise correction. Open shells are unrestricted, and so is a singlet where that lowers it. Each species has the spin that is lowest in ωB97M-V, which is the main method. ωB97M(2) is a double hybrid.", "CCSD(T)": "On restricted Hartree–Fock orbitals, in x2c-TZVPPall, plus MP2's change on going to x2c-QZVPPall with added diffuse functions. Hf to Hg instead have cc-pwCVTZ-PP and cc-pwCVQZ-PP, with core potentials. The valence is correlated, with any shells just under it, and the rest is frozen. It isn't extrapolated to a complete basis.", "thermal_terms": "An ideal gas at 1 bar, of rigid rotors with PBE0-D3(BJ)'s unscaled harmonic vibrations. The entropy of modes under about 100 cm⁻¹ is damped by Grimme's formula. Only one conformer counts, so entropies and free energies of floppy molecules are rough. All the methods share these terms, and the spin–orbit shift.", "charges_and_bond_orders": "Intrinsic charges and spin populations come from the DFT code's own form of intrinsic atomic orbitals, and bond orders are Wiberg–Mayer indices in similar orbitals.", "spin_orbit_coupling": "Only degenerate radicals' first-order lowering is counted, from their PBE0 orbitals, or for a free atom from the DFT code's built-in PBE atom."}, "check_against_measurements": "On 36 measured main-group bond enthalpies (nearly all to H, halogens or alkyls, and none of them to Ga or In), ωB97M-V is off by a mean of 10 kJ/mol (3.1%), and passes the marks that were set beforehand. Its changes between like molecules are 18% off, and 40 of the 40 clear ones have the right sign. The other methods' mean errors are PBE0-D3(BJ) 4.7% on 39, r²SCAN-D4 5.4% on 39, ωB97M(2) 3.3%, CCSD(T) 3.3% on 38. Cases that the two ωB97M functionals were probably fitted to don't count for those.", "check_of_the_search": "Of 139 random reactions that were searched again, with 2.5 times the effort and other random starts, 0 of 263 species and 2 of 32 saddles came out over 4 kJ/mol lower. The largest fall in a barrier was 41 kJ/mol (13%). The reaction enthalpies moved by a mean of 0.1 kJ/mol (0.04%). That leaves out 1 whose repeat hadn't ended.", "products_less_reactants": {"enthalpy_at_298_K_kJ_per_mol": {"ωB97M-V": 323.2, "PBE0-D3(BJ)": 331.3, "r²SCAN-D4": 329.1, "ωB97M(2)": 337.7, "CCSD(T)": 335.4}, "agreement": "The 5 values agree on its sign. They span 15 kJ/mol, or 5% of ωB97M-V's.", "its_parts_kJ_per_mol": {"ωB97M-V electronic energy": 343.7, "spin–orbit shift": -15.4, "PBE0-D3(BJ) zero-point energy": -7.9, "heating to 298 K": 2.8}, "PBE0-D3(BJ)_entropy_at_298_K_J_per_mol_K": 139, "ωB97M-V_Gibbs_energy_at_1_bar_kJ_per_mol": {"298 K": 282, "500 K": 253, "700 K": 225}, "D3(BJ)_dispersion's_part_of_PBE0's_value_kJ_per_mol": 6.0}, "the_broken_bond_in_PBE0-D3(BJ)": {"ligand": "Br", "distances_Å": {"Ge–Br": 2.291}, "bond_order": 0.94, "relaxed_force_constant_N_per_m": 214, "ligand's_intrinsic_charge_e": -0.25, "ligand's_Bader_charge_e": -0.47, "electronic_energy_to_part_the_unrelaxed_fragments_kJ_per_mol": 352, "their_relaxation_afterwards_kJ_per_mol": {"the rest": -1, "the ligand": 0}}, "ceilings_on_the_rate": {"method": "A rough ceiling, as no path was searched: the equilibrium constant, times the rate at which the two products would rejoin if every collision of hard spheres 5 Å across did so, and at most kT/h. A barrier to rejoining, a change of spin or the need to line up makes the real rate lower, perhaps by powers of ten. It's the forward rate alone, in the high-pressure limit, so a small molecule at a reactor's pressure can be far slower, and a surface far faster. The rates aren't checked against measurements, and an error of 10 kJ/mol changes one 8-fold at 300 °C. The methods share their entropies, whose error can be tenfold too, and isn't in the spread.", "200 °C": {"log10_of_the_rate_per_s": {"ωB97M-V": -18.6, "PBE0-D3(BJ)": -19.5, "r²SCAN-D4": -19.3, "ωB97M(2)": -20.2, "CCSD(T)": -20.0}, "spread_across_methods_in_powers_of_ten": 1.6, "in_ωB97M-V": {"set_by": "the products' parting", "ΔH_kJ_per_mol": 323, "log10_of_the_prefactor_of_exp(−ΔH/RT)_per_s": 17.0}}, "300 °C": {"log10_of_the_rate_per_s": {"ωB97M-V": -12.4, "PBE0-D3(BJ)": -13.2, "r²SCAN-D4": -13.0, "ωB97M(2)": -13.8, "CCSD(T)": -13.6}, "spread_across_methods_in_powers_of_ten": 1.3, "in_ωB97M-V": {"set_by": "the products' parting", "ΔH_kJ_per_mol": 323, "log10_of_the_prefactor_of_exp(−ΔH/RT)_per_s": 17.0}}, "400 °C": {"log10_of_the_rate_per_s": {"ωB97M-V": -8.1, "PBE0-D3(BJ)": -8.7, "r²SCAN-D4": -8.5, "ωB97M(2)": -9.2, "CCSD(T)": -9.0}, "spread_across_methods_in_powers_of_ten": 1.1, "in_ωB97M-V": {"set_by": "the products' parting", "ΔH_kJ_per_mol": 323, "log10_of_the_prefactor_of_exp(−ΔH/RT)_per_s": 17.0}}}, "species": [{"species": "GeH2Br2", "name": "dibromogermane", "formula": "H2Br2Ge", "spin": "singlet", "starts_relaxed": {"by the learned potential": 16, "by DFT, until clearly higher": 3}, "in_PBE0-D3(BJ)": {"bonds_to_the_centre": [{"ligand": "H", "count": 2, "distances_Å": {"Ge–H": 1.52}, "bond_order": 0.91, "relaxed_force_constant_N_per_m": 278, "ligand's_intrinsic_charge_e": -0.07}, {"ligand": "Br", "count": 2, "distances_Å": {"Ge–Br": 2.291}, "bond_order": 0.94, "relaxed_force_constant_N_per_m": 214, "ligand's_intrinsic_charge_e": -0.25}], "angles_degrees": {"Br–Ge–Br": [109], "Br–Ge–H": [108], "H–Ge–H": [115]}, "centre's_charge_e": {"intrinsic": 0.63, "Bader": 1.52}, "dipole_moment_D": 1.72, "highest_filled_level_eV": -8.46, "orbital_gap_eV": 6.95, "zero_point_energy_kJ_per_mol": 46.6, "entropy_at_298_K_J_per_mol_K": 323, "strongest_harmonic_infrared_bands_[cm⁻¹,km/mol]": [[321, 60], [752, 152], [847, 80], [2174, 52], [2192, 59]], "atoms_Å": "Ge 0.000 0.000 0.000; H 0.358 -1.472 0.126; H 0.028 0.562 -1.413; Br 1.482 1.201 1.268; Br -2.112 0.291 0.837"}}, {"species": "GeH2Br", "name": "bromodihydridogermanium", "formula": "H2BrGe", "spin": "doublet", "⟨S²⟩_in_ωB97M-V": 0.752, "starts_relaxed": {"by the learned potential": 16, "by DFT, until clearly higher": 3}, "in_PBE0-D3(BJ)": {"bonds_to_the_centre": [{"ligand": "H", "count": 2, "distances_Å": {"Ge–H": 1.539}, "bond_order": 0.94, "relaxed_force_constant_N_per_m": 250, "ligand's_intrinsic_charge_e": -0.07}, {"ligand": "Br", "count": 1, "distances_Å": {"Ge–Br": 2.305}, "bond_order": 1.05, "relaxed_force_constant_N_per_m": 205, "ligand's_intrinsic_charge_e": -0.24}], "angles_degrees": {"Br–Ge–H": [107], "H–Ge–H": [112]}, "centre's_charge_e": {"intrinsic": 0.37, "Bader": 1.08}, "centre's_intrinsic_spin_population": 0.81, "dipole_moment_D": 1.65, "highest_filled_level_eV": -6.62, "orbital_gap_eV": 3.22, "zero_point_energy_kJ_per_mol": 38.7, "entropy_at_298_K_J_per_mol_K": 287, "strongest_harmonic_infrared_bands_[cm⁻¹,km/mol]": [[302, 27], [636, 31], [827, 66], [2045, 68], [2101, 123]], "atoms_Å": "Ge 0.000 0.000 0.000; H 1.116 -0.934 -0.502; H 0.463 1.467 0.062; Br -0.490 -0.641 2.159"}}, {"species": "Br", "name": "bromine atom", "formula": "Br", "smiles": "[Br]", "spin": "doublet", "⟨S²⟩_in_ωB97M-V": 0.752}], "run_times": ["search over shapes, conformers and spins, with the learned potential OrbMol-v2, 2 runs (4 to 5 atoms): 19 to 20 s each on 4 vCPUs (AMD EPYC).", "PBE0-D3(BJ) relaxations and vibrations, in the DFT code, 3 runs (1 to 5 atoms): 7 to 331 s each on 4 vCPUs (AMD EPYC, Intel Xeon).", "single points in four functionals, with PBE0's charges and bond orders, in the DFT code, 3 runs (1 to 5 atoms): 12 to 65 s each on 4 vCPUs (AMD EPYC, Intel Xeon).", "CCSD(T) in a triple-zeta basis, and MP2 in a quadruple-zeta one, in the DFT code, 2 runs (4 to 5 atoms): 18 to 24 s each on 8 vCPUs (AMD EPYC).", "CCSD(T) in a triple-zeta basis, and MP2 in a quadruple-zeta one, in the DFT code (1 atoms): 4 s on 4 vCPUs (AMD EPYC).", "PBE0-D3(BJ) single points of the two unrelaxed fragments, in the DFT code (4 atoms): 7 s on 4 vCPUs (AMD EPYC)."]}